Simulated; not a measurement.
{"series": "A molecule parts over two of the surface's atoms (the proton's relay: none; the surface: hydroxylated monoclinic HfO₂(001), with 7.6 bridging OH per nm²; the atoms to which its halves are drawn: Hf and OH)", "what_changes": "the etchant", "about": "These values are gathered from the members' own records, and the series may have further members that aren't given here. A pair of members is compared in the methods that have both. The methods disagree on it if two put it in opposite orders, each by more than any stated margin, and it's otherwise too close to tell if one is within that margin. Signs are counted likewise. A percentage is null where the mean size is within the margin. Agreement between methods doesn't show that they're right.", "quantities": [{"quantity": "the barrier from the lowest earlier minimum on the surface to the saddle, in eV", "methods_and_checks": ["Plane-wave PAW DFT on slabs in the DFT code, with no zero-point terms. A learned potential proposed the structures, r²SCAN+rVV10 converged them, and any other method is a single point on those. This sort of step hasn't been checked against measurements. Where 17 saddles from the same search were set against experiments, mostly for small molecules on silicon and metals, r²SCAN+rVV10's energy from the gas was off by 0.38 eV on average (70% of their mean size), and too low in 16. RPBE has no dispersion term, so can put a state that dispersion binds, as it does a large adsorbed molecule, far too high. The methods' agreement is therefore also counted without it."], "members": [{"member": "HBr", "note": "No path was found."}, {"member": "HCl", "note": "No path was found."}, {"member": "HF", "note": "Its own record lists a doubt. It counts from the gas bound at another site. DFT also found a path with no barrier, whose end or products lie higher.", "r²SCAN+rVV10": 0.29, "HSE06-D3(BJ)": 0.28, "rev-vdW-DF2": 0.3, "RPBE": 0.31, "ωB97M-V": 0.36}, {"member": "HI", "note": "Its own record lists a doubt.", "r²SCAN+rVV10": 0.12, "HSE06-D3(BJ)": 0.14, "rev-vdW-DF2": 0.11, "RPBE": 0.05, "ωB97M-V": 0.26}], "agreement": {"margin": 0.03, "all methods but RPBE": {"on_each_member's_sign": {"agree": 2, "disagree": 0}, "on_each_pair's_order": {"agree": 1, "disagree": 0}}, "all methods": {"on_each_member's_sign": {"agree": 2, "disagree": 0}, "on_each_pair's_order": {"agree": 1, "disagree": 0}}, "HSE06-D3(BJ) against r²SCAN+rVV10": {"on_each_member's_sign": {"agree": 2, "disagree": 0}, "on_each_pair's_order": {"agree": 1, "disagree": 0}, "mean_difference": 0.005, "mean_absolute_difference_as_percent_of_the_mean_size": 7.3, "mean_absolute_difference_in_changes_between_members_as_percent_of_their_mean_size": 17.6}, "rev-vdW-DF2 against r²SCAN+rVV10": {"on_each_member's_sign": {"agree": 2, "disagree": 0}, "on_each_pair's_order": {"agree": 1, "disagree": 0}, "mean_difference": 0.0, "mean_absolute_difference_as_percent_of_the_mean_size": 4.9, "mean_absolute_difference_in_changes_between_members_as_percent_of_their_mean_size": 11.8}, "ωB97M-V against r²SCAN+rVV10": {"on_each_member's_sign": {"agree": 2, "disagree": 0}, "on_each_pair's_order": {"agree": 1, "disagree": 0}, "mean_difference": 0.105, "mean_absolute_difference_as_percent_of_the_mean_size": 51.2, "mean_absolute_difference_in_changes_between_members_as_percent_of_their_mean_size": 41.2}, "RPBE against r²SCAN+rVV10": {"on_each_member's_sign": {"agree": 2, "disagree": 0}, "on_each_pair's_order": {"agree": 1, "disagree": 0}, "mean_difference": -0.025, "mean_absolute_difference_as_percent_of_the_mean_size": 22.0, "mean_absolute_difference_in_changes_between_members_as_percent_of_their_mean_size": 52.9}}}, {"quantity": "the largest rise on the whole way from the reactants to the products, any desorption included, in eV", "methods_and_checks": ["Plane-wave PAW DFT on slabs in the DFT code, with no zero-point terms. A learned potential proposed the structures, r²SCAN+rVV10 converged them, and any other method is a single point on those. This sort of step hasn't been checked against measurements. Where 17 saddles from the same search were set against experiments, mostly for small molecules on silicon and metals, r²SCAN+rVV10's energy from the gas was off by 0.38 eV on average (70% of their mean size), and too low in 16. RPBE has no dispersion term, so can put a state that dispersion binds, as it does a large adsorbed molecule, far too high. The methods' agreement is therefore also counted without it."], "members": [{"member": "HBr", "note": "No path was found."}, {"member": "HCl", "note": "No path was found."}, {"member": "HF", "note": "Its own record lists a doubt. DFT also found a path with no barrier, whose end or products lie higher. In r²SCAN+rVV10 its surface after the step lies 0.23 eV above the lowest product found, so a better way to the gas may need up to that much less. Once what leaves is taken away, F121 moves by 1.6 Å and bonds to Hf98. No path with both motions was calculated, and one may rise higher.", "r²SCAN+rVV10": 0.67, "HSE06-D3(BJ)": 0.6, "rev-vdW-DF2": 0.56, "RPBE": 0.31, "ωB97M-V": 0.56}, {"member": "HI", "note": "Its own record lists a doubt.", "r²SCAN+rVV10": 1.27, "HSE06-D3(BJ)": 1.14, "rev-vdW-DF2": 1.04, "RPBE": 0.31, "ωB97M-V": 1.27}], "agreement": {"margin": 0.03, "all methods but RPBE": {"on_each_member's_sign": {"agree": 2, "disagree": 0}, "on_each_pair's_order": {"agree": 1, "disagree": 0}}, "all methods": {"on_each_member's_sign": {"agree": 2, "disagree": 0}, "on_each_pair's_order": {"agree": 0, "disagree": 0, "too_close_to_tell": 1}}, "HSE06-D3(BJ) against r²SCAN+rVV10": {"on_each_member's_sign": {"agree": 2, "disagree": 0}, "on_each_pair's_order": {"agree": 1, "disagree": 0}, "mean_difference": -0.1, "mean_absolute_difference_as_percent_of_the_mean_size": 10.3, "mean_absolute_difference_in_changes_between_members_as_percent_of_their_mean_size": 10.0}, "rev-vdW-DF2 against r²SCAN+rVV10": {"on_each_member's_sign": {"agree": 2, "disagree": 0}, "on_each_pair's_order": {"agree": 1, "disagree": 0}, "mean_difference": -0.17, "mean_absolute_difference_as_percent_of_the_mean_size": 17.5, "mean_absolute_difference_in_changes_between_members_as_percent_of_their_mean_size": 20.0}, "ωB97M-V against r²SCAN+rVV10": {"on_each_member's_sign": {"agree": 2, "disagree": 0}, "on_each_pair's_order": {"agree": 1, "disagree": 0}, "mean_difference": -0.055, "mean_absolute_difference_as_percent_of_the_mean_size": 5.7, "mean_absolute_difference_in_changes_between_members_as_percent_of_their_mean_size": 18.3}, "RPBE against r²SCAN+rVV10": {"on_each_member's_sign": {"agree": 2, "disagree": 0}, "on_each_pair's_order": {"agree": 0, "disagree": 0, "too_close_to_tell": 1}, "mean_difference": -0.66, "mean_absolute_difference_as_percent_of_the_mean_size": 68.0, "mean_absolute_difference_in_changes_between_members_as_percent_of_their_mean_size": 100.0}}}, {"quantity": "the saddle's energy from the gas, in eV", "methods_and_checks": ["Plane-wave PAW DFT on slabs in the DFT code, with no zero-point terms. A learned potential proposed the structures, r²SCAN+rVV10 converged them, and any other method is a single point on those. This sort of step hasn't been checked against measurements. Where 17 saddles from the same search were set against experiments, mostly for small molecules on silicon and metals, r²SCAN+rVV10's energy from the gas was off by 0.38 eV on average (70% of their mean size), and too low in 16. RPBE has no dispersion term, so can put a state that dispersion binds, as it does a large adsorbed molecule, far too high. The methods' agreement is therefore also counted without it."], "members": [{"member": "HBr", "note": "No path was found."}, {"member": "HCl", "note": "No path was found."}, {"member": "HF", "note": "Its own record lists a doubt. DFT also found a path with no barrier, whose end or products lie higher.", "r²SCAN+rVV10": -0.5, "HSE06-D3(BJ)": -0.35, "rev-vdW-DF2": -0.38, "RPBE": 0.07, "ωB97M-V": -0.35}, {"member": "HI", "note": "Its own record lists a doubt.", "r²SCAN+rVV10": -0.36, "HSE06-D3(BJ)": -0.42, "rev-vdW-DF2": -0.27, "RPBE": 0.21, "ωB97M-V": -0.24}], "agreement": {"margin": 0.03, "all methods but RPBE": {"on_each_member's_sign": {"agree": 2, "disagree": 0}, "on_each_pair's_order": {"agree": 0, "disagree": 1}}, "all methods": {"on_each_member's_sign": {"agree": 0, "disagree": 2}, "on_each_pair's_order": {"agree": 0, "disagree": 1}}, "HSE06-D3(BJ) against r²SCAN+rVV10": {"on_each_member's_sign": {"agree": 2, "disagree": 0}, "on_each_pair's_order": {"agree": 0, "disagree": 1}, "mean_difference": 0.045, "mean_absolute_difference_as_percent_of_the_mean_size": 24.4, "mean_absolute_difference_in_changes_between_members_as_percent_of_their_mean_size": 150.0}, "rev-vdW-DF2 against r²SCAN+rVV10": {"on_each_member's_sign": {"agree": 2, "disagree": 0}, "on_each_pair's_order": {"agree": 1, "disagree": 0}, "mean_difference": 0.105, "mean_absolute_difference_as_percent_of_the_mean_size": 24.4, "mean_absolute_difference_in_changes_between_members_as_percent_of_their_mean_size": 21.4}, "ωB97M-V against r²SCAN+rVV10": {"on_each_member's_sign": {"agree": 2, "disagree": 0}, "on_each_pair's_order": {"agree": 1, "disagree": 0}, "mean_difference": 0.135, "mean_absolute_difference_as_percent_of_the_mean_size": 31.4, "mean_absolute_difference_in_changes_between_members_as_percent_of_their_mean_size": 21.4}, "RPBE against r²SCAN+rVV10": {"on_each_member's_sign": {"agree": 0, "disagree": 2}, "on_each_pair's_order": {"agree": 1, "disagree": 0}, "mean_difference": 0.57, "mean_absolute_difference_as_percent_of_the_mean_size": 132.6, "mean_absolute_difference_in_changes_between_members_as_percent_of_their_mean_size": 0.0}}}, {"quantity": "the adsorption energy, in eV", "methods_and_checks": ["Plane-wave PAW DFT on slabs in the DFT code, with no zero-point terms. A learned potential proposed the structures, r²SCAN+rVV10 converged them, and any other method is a single point on those. This sort of step hasn't been checked against measurements. Where 17 saddles from the same search were set against experiments, mostly for small molecules on silicon and metals, r²SCAN+rVV10's energy from the gas was off by 0.38 eV on average (70% of their mean size), and too low in 16. RPBE has no dispersion term, so can put a state that dispersion binds, as it does a large adsorbed molecule, far too high. The methods' agreement is therefore also counted without it."], "members": [{"member": "HBr", "r²SCAN+rVV10": -0.4, "HSE06-D3(BJ)": -0.44, "rev-vdW-DF2": -0.33, "RPBE": 0.05, "ωB97M-V": -0.38}, {"member": "HCl", "r²SCAN+rVV10": -0.4, "HSE06-D3(BJ)": -0.4, "rev-vdW-DF2": -0.34, "RPBE": 0.09, "ωB97M-V": -0.31}, {"member": "HF", "note": "Its own record lists a doubt.", "r²SCAN+rVV10": -0.79, "HSE06-D3(BJ)": -0.64, "rev-vdW-DF2": -0.68, "RPBE": -0.25, "ωB97M-V": -0.7}, {"member": "HI", "note": "Its own record lists a doubt.", "HSE06-D3(BJ)": -0.56, "rev-vdW-DF2": -0.38, "RPBE": 0.15, "ωB97M-V": -0.5}]}, {"quantity": "the reaction energy, in eV", "methods_and_checks": ["Plane-wave PAW DFT on slabs in the DFT code, with no zero-point terms. A learned potential proposed the structures, r²SCAN+rVV10 converged them, and any other method is a single point on those. This sort of step hasn't been checked against measurements. Where 17 saddles from the same search were set against experiments, mostly for small molecules on silicon and metals, r²SCAN+rVV10's energy from the gas was off by 0.38 eV on average (70% of their mean size), and too low in 16. RPBE has no dispersion term, so can put a state that dispersion binds, as it does a large adsorbed molecule, far too high. The methods' agreement is therefore also counted without it."], "members": [{"member": "HBr", "r²SCAN+rVV10": 0.13, "HSE06-D3(BJ)": -0.07, "rev-vdW-DF2": 0.15, "RPBE": 0.2, "ωB97M-V": 0.11}, {"member": "HCl", "r²SCAN+rVV10": 0.08, "HSE06-D3(BJ)": -0.06, "rev-vdW-DF2": 0.08, "RPBE": 0.12, "ωB97M-V": 0.08}, {"member": "HF", "note": "Its own record lists a doubt. It's to the lowest product found, which is at another bond or site than the path. The path's own is -0.24 eV in r²SCAN+rVV10.", "r²SCAN+rVV10": -0.46, "HSE06-D3(BJ)": -0.4, "rev-vdW-DF2": -0.43, "RPBE": -0.57, "ωB97M-V": -0.44}, {"member": "HI", "note": "Its own record lists a doubt.", "r²SCAN+rVV10": 0.29, "HSE06-D3(BJ)": -0.03, "rev-vdW-DF2": 0.24, "RPBE": 0.03, "ωB97M-V": 0.28}], "agreement": {"margin": 0.03, "all methods but RPBE": {"on_each_member's_sign": {"agree": 1, "disagree": 2, "too_close_to_tell": 1}, "on_each_pair's_order": {"agree": 4, "disagree": 0, "too_close_to_tell": 2}}, "all methods": {"on_each_member's_sign": {"agree": 1, "disagree": 2, "too_close_to_tell": 1}, "on_each_pair's_order": {"agree": 3, "disagree": 2, "too_close_to_tell": 1}}, "HSE06-D3(BJ) against r²SCAN+rVV10": {"on_each_member's_sign": {"agree": 1, "disagree": 2, "too_close_to_tell": 1}, "on_each_pair's_order": {"agree": 4, "disagree": 0, "too_close_to_tell": 2}, "mean_difference": -0.15, "mean_absolute_difference_as_percent_of_the_mean_size": 75.0, "mean_absolute_difference_in_changes_between_members_as_percent_of_their_mean_size": 52.2}, "rev-vdW-DF2 against r²SCAN+rVV10": {"on_each_member's_sign": {"agree": 4, "disagree": 0}, "on_each_pair's_order": {"agree": 6, "disagree": 0}, "mean_difference": 0.0, "mean_absolute_difference_as_percent_of_the_mean_size": 10.4, "mean_absolute_difference_in_changes_between_members_as_percent_of_their_mean_size": 11.3}, "ωB97M-V against r²SCAN+rVV10": {"on_each_member's_sign": {"agree": 4, "disagree": 0}, "on_each_pair's_order": {"agree": 5, "disagree": 0, "too_close_to_tell": 1}, "mean_difference": -0.0025, "mean_absolute_difference_as_percent_of_the_mean_size": 5.2, "mean_absolute_difference_in_changes_between_members_as_percent_of_their_mean_size": 5.7}, "RPBE against r²SCAN+rVV10": {"on_each_member's_sign": {"agree": 3, "disagree": 0, "too_close_to_tell": 1}, "on_each_pair's_order": {"agree": 4, "disagree": 2}, "mean_difference": -0.065, "mean_absolute_difference_as_percent_of_the_mean_size": 50.0, "mean_absolute_difference_in_changes_between_members_as_percent_of_their_mean_size": 49.6}}}]}